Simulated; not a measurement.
{"formula": "NiF2", "space_group": "P4_2/mnm", "property": "sound speeds, the Debye temperature, and rough estimates of the thermal conductivity", "method": {"name": "Christoffel's equation for sound, starting from the crystal as relaxed in PBE+U (U = 6.2 eV on Ni)", "program": "dft", "run_in": "PBE+U", "by_quantity": ["Debye temperature, longitudinal speed of sound, transverse speed of sound: PBE+U, from the elastic constants"], "in_general": "The elastic constants, from strained cells in the ground state's own method, give the speeds and the Debye temperature. Cahill's model gives the conductivity of a glass, and Slack's formula a rough one for the crystal, with no scattering calculated and the anharmonicity guessed from Poisson's ratio. In our test on 51 measured crystals, with r²SCAN's elastic constants, Slack's was typically off by a factor of 2.6, either way. The ground state's own program gives the stresses. Our own scripts fit the elastic constants to them, and apply the published formulas."}, "values": {"longitudinal_sound_speed_of_a_polycrystal_in_km/s": 5.92, "shear_sound_speed_of_a_polycrystal_in_km/s": 3.03, "Debye_mean_of_the_sound_speeds_in_km/s": 3.32, "highest_sound_speed_in_any_direction_in_km/s": 6.57, "lowest_sound_speed_in_any_direction_in_km/s": 1.96, "acoustic_impedance_of_a_polycrystal_in_MRayl": 26.8, "Debye_temperature_from_the_elastic_constants_in_K": 434, "least_lattice_thermal_conductivity_at_300_K_by_Cahill's_model_in_W/(m_K)": 1.1, "lattice_thermal_conductivity_at_300_K_by_Slack's_formula_in_W/(m_K)": 5.0}, "structure": {"cell": {"a": 4.759, "c": 3.129}, "sites": [["Ni", "2a", 0, 0, 0], ["F", "4f", 0.3039, 0.3039, 0]], "relaxed_in": "PBE+U (U = 6.2 eV on Ni)", "starting_structure": "a measured one from the Crystallography Open Database"}, "notes_on_the_results": {"notes": ["Sound, from the elastic constants by the DFT code's PBE+U: in a polycrystal 5.92 km/s lengthwise and 3.03 in shear, from a bulk modulus of 103 GPa, a shear modulus of 41.5 GPa and a density of 4.53 g/cm³. Its acoustic impedance is 26.8 MRayl.", "The three waves' speeds in km/s are 5.28, 4.38 and 3.00 along a; 6.55, 3.00 and 3.00 along c. Over all directions they range from 1.96 to 6.57.", "Debye temperature: 434 K, from a mean speed of 3.32 km/s, which is over the single crystal's directions and weights the slowest waves most.", "Cahill's model gives 1.10 W/(m K) at 300 K for the conductivity that its lattice would have as a glass, which is roughly the least that it could have.", "Slack's formula gives 5 W/(m K) at 300 K, for 6 atoms in the primitive cell and a Grüneisen parameter of 1.92, which is only guessed from Poisson's ratio, 0.32. No scattering of phonons was calculated."]}, "run_times": {"this_calculation": ["PBE+U relaxation in a fixed cell for the elastic constants, 2 runs (6 atoms, 250 k-points, spin-polarised, 4 steps): 22 to 25 s each on 16 vCPUs (Intel Xeon).", "PBE+U relaxation in a fixed cell for the elastic constants, 3 runs (6 atoms, 250 k-points, spin-polarised): from 16 s (1 step) to 41 s (5 steps) on 4 vCPUs (Intel Xeon), summing to 77 s.", "Together these used 18 vCPU-minutes."]}}